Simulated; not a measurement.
{"formula": "C14H12N4O4", "space_group": "P-1", "property": "orbital make-up of the electronic states", "method": {"name": "r²SCAN+rVV10, with Löwdin's projections of the states", "program": "our DFT code", "known_error": "In our tests on 61 crystals, our DFT code and VASP agreed within 0.05 eV on a centre and 1 point on a share nine times in ten, but another choice of orbitals often changes a share by 10 to 60% of itself, and typically moves a centre by 0.1 eV, or by 0.3 for an early metal's d and 0.7 for a metal's p."}, "notes": ["Our DFT code projects the states on free atoms' orbitals, made orthogonal by Löwdin's method, and our own script averages over energy, so counts and shares are approximate.", "A shell's centre is the mean energy of the middle 80% of its filled states, over all its element's atoms, and its marks are the means around their 10% and 90% points. Its count includes its share of the bonds, so a formally empty shell has one too.", "What a shell has below the lowest energy that is counted, as in the 2s bands of N, O and F, is left out, so its count can be short.", "Energies are from the valence-band top, and states are counted down to −12 eV. A shell may have gaps between its marks, so its centre is a mean and needn't be a level. Weight in a distant band can pull a mark far out, and the centre too.", "The shares of the highest filled and the lowest empty state are means over any states that are degenerate with them. Those within 0.3 eV can differ, since a flatter band nearby can outweigh that state.", "The rest of the states lies in shells that aren't named, such as most elements' outer s, or in no orbital, as between the atoms."], "caution": "The crystal's structure or ground state is in some doubt; see the notes after the results.", "structure": {"cell": {"a": 7.803, "b": 8.444, "c": 10.63, "alpha": 94.93, "beta": 104.65, "gamma": 103.64}, "sites": [["C", "2i", 0.0177, 0.2577, 0.3581], ["C", "2i", 0.0292, 0.8251, 0.3154], ["C", "2i", 0.0435, 0.2791, 0.4973], ["C", "2i", 0.1226, 0.3723, 0.1804], ["C", "2i", 0.1371, 0.3832, 0.3155], ["C", "2i", 0.1471, 0.2813, 0.7707], ["C", "2i", 0.1746, 0.4095, 0.5847], ["C", "2i", 0.1683, 0.9686, 0.1571], ["C", "2i", 0.2331, 0.9524, 0.5045], ["C", "2i", 0.268, 0.5185, 0.4046], ["C", "2i", 0.2882, 0.5339, 0.5395], ["C", "2i", 0.2893, 0.0162, 0.4042], ["C", "2i", 0.3814, 0.6385, 0.3547], ["C", "2i", 0.4113, 0.7232, 0.9608], ["H", "2i", 0.0732, 0.0424, 0.124], ["H", "2i", 0.1389, 0.3181, 0.8693], ["H", "2i", 0.1289, 0.8525, 0.0903], ["H", "2i", 0.2555, 0.2175, 0.7757], ["H", "2i", 0.2915, 0.9797, 0.6092], ["H", "2i", 0.3079, 0.0366, 0.1628], ["H", "2i", 0.279, 0.6422, 0.9601], ["H", "2i", 0.2851, 0.8222, 0.811], ["H", "2i", 0.3983, 0.684, 0.7113], ["H", "2i", 0.4073, 0.1137, 0.4054], ["H", "2i", 0.4558, 0.8225, 0.0448], ["H", "2i", 0.4874, 0.348, 0.0286], ["O", "2i", 0.1022, 0.864, 0.7207], ["O", "2i", 0.1949, 0.4302, 0.7161], ["O", "2i", 0.4014, 0.7894, 0.8408], ["O", "2i", 0.4154, 0.6606, 0.6207], ["N", "2i", 0.0693, 0.8325, 0.4468], ["N", "2i", 0.1118, 0.363, 0.069], ["N", "2i", 0.1628, 0.9341, 0.2881], ["N", "2i", 0.4705, 0.735, 0.3098]], "relaxed_in": "r²SCAN+rVV10", "starting_structure": "a measured one from the Crystallography Open Database"}, "values": {"filled_shells": {"C 2p": {"electrons_per_atom": 2.5, "centre_eV": -6.06, "lower_mark_eV": -9.7, "upper_mark_eV": -2.0}, "H 1s": {"electrons_per_atom": 0.6, "centre_eV": -6.4, "lower_mark_eV": -9.5, "upper_mark_eV": -3.2}, "O 2p": {"electrons_per_atom": 4.5, "centre_eV": -4.7, "lower_mark_eV": -9.0, "upper_mark_eV": -1.3}, "N 2p": {"electrons_per_atom": 3.1, "centre_eV": -5.1, "lower_mark_eV": -8.9, "upper_mark_eV": -2.8}}, "shares_within_0.3_eV_of_the_valence_band_top_percent": {"C 2p": 52, "O 2p": 36, "N 2p": 10, "H 1s": 1, "the rest": 2}, "shares_within_0.3_eV_of_the_conduction_band_bottom_percent": {"C 2p": 69, "N 2p": 23, "O 2p": 4, "H 1s": 1, "the rest": 3}, "shares_of_the_highest_filled_state_percent": {"C 2p": 53, "O 2p": 35, "N 2p": 10, "the rest": 1}, "shares_of_the_lowest_empty_state_percent": {"C 2p": 67, "N 2p": 24, "O 2p": 4, "H 1s": 1, "the rest": 4}}, "ground_state": {"method": "r²SCAN+rVV10", "program": "our DFT code", "energy_above_hull_meV_per_atom": 306, "magnetic_order": "none"}, "notes_on_the_results": {"notes": ["The remaining notes are on the crystal's structure and ground state.", "In our tests on crystals of molecules, so narrow a gap in r²SCAN+rVV10 was typically 25 to 40% narrower than HSE06's, which may itself be too narrow."]}, "run_times": {"this_property": ["Our DFT code, r²SCAN+rVV10 single point with density of states (68 atoms, 36 k-points, 336-point k-mesh for the density of states): 4.1 min on 16 vCPUs (Intel Xeon)."]}}